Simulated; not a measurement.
{"formula": "LaZnSn", "space_group": "P6_3/mmc", "property": "surface energy and work function", "of": {"face": "(1 0 -1 0)", "termination": "0.5 La (out of 2 La), with Zn (out of ZnSn) at 1.32 Å, Sn (out of ZnSn) at 2.64 Å, 1.5 La (out of 2 La) at 3.97 Å and ZnSn at 5.29 Å beneath it as cut"}, "method": {"name": "r²SCAN on a slab", "program": "dft", "known_error": "In our r²SCAN tests, work functions were 0.2 eV too low on average and up to 0.7 (37 faces of 16 crystals), and five elements' mean surface energies within 21% of measurement; compounds' are untested."}, "notes": ["The surface stress is rough: in our test on one face of a metal, it went from 0.8 to 1.9 N/m with the mesh and the thickness.", "The cut isn't flat, but goes round some atoms.", "The cut breaks 15.1 La–Sn (3.34 to 3.51 Å), 15.1 La–Zn (3.11 to 3.78 Å) and 5.0 Zn–Sn (2.73 Å) bonds per nm², for the two new faces together.", "The slab is bare and stoichiometric. A learned potential (PET-OMat) chose its cut and starting positions, from which r²SCAN relaxed it, with its middle held. A reconstruction may have been missed, and no other thickness was tried.", "The values leave out spin–orbit coupling."], "values": {"surface_energy_J_per_m2": 1.28, "work_function_eV": 2.69, "tensile_surface_stress_averaged_over_directions_N_per_m": 0.8, "outer_atoms_move_out_from_slab_middle_A": {"La": -0.24}}, "structure": {"cell": {"a": 4.581, "c": 17.359}, "sites": [["La", "2a", 0, 0, 0], ["La", "2b", 0, 0, 0.25], ["Zn", "4f", "1/3", "2/3", 0.1557], ["Sn", "4f", "1/3", "2/3", 0.617]], "relaxed_in": "r²SCAN", "starting_structure": "a calculated one from the Materials Project", "slab": {"atoms": 36, "thickness_A": 11.9, "surface_cell": {"a": 4.58, "b": 17.36, "gamma": 90.0}}}, "ground_state": {"method": "r²SCAN", "program": "dft", "energy_above_hull_meV_per_atom": 0, "magnetic_order": "none"}, "notes_on_the_results": {"notes": ["Another cut of this face gives 1.28 J/m²."]}, "run_times": {"this_property": ["The learned potential PET-OMat, first guess at the structure, which DFT may not use (12 atoms): 14 s on 4 vCPUs (AMD EPYC).", "The learned potential PET-OMat, screening and relaxations of candidate slabs, 3 runs (at most 112 atoms): from 27 s (1 face) to 6.2 min (14 faces) on 16 vCPUs, summing to 7.4 min.", "r²SCAN relaxation in a fixed cell, 5 runs (cell with vacuum): from 19 s (12 atoms, 64 k-points, 5 steps) to 2.8 min (36 atoms, 24 k-points, 6 steps) on 16 vCPUs (AMD EPYC), summing to 7.9 min.", "r²SCAN single point, 7 runs: from 35 s (24 atoms, 84 k-points, cell with vacuum) to 2.2 min (36 atoms, 48 k-points, cell with vacuum) on 16 vCPUs (AMD EPYC), summing to 8.5 min.", "r²SCAN single point, 2 runs (12 atoms): 37 s (576 k-points) and 47 s (144 k-points, cell with vacuum) on 4 vCPUs (AMD EPYC).", "Together these used 6.5 vCPU-hours.", "These runs were for 5 cuts of its faces together."]}}